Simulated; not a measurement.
{"formula": "Hf6MnAl2", "space_group": "P-62m", "property": "plasma frequency and Fermi velocity", "method": {"name": "r²SCAN", "program": "The DFT code and BoltzTraP2 26.3.1", "known_error": "In our tests on 28 metals, its plasma frequencies missed the measured ones by 13% in the median and were mostly too high, most of all in the magnets Fe and FeSn, at 1.7 and 2.6 times the measured."}, "notes": ["BoltzTraP2 interpolated the bands from 724 irreducible k-points. The sums over the Fermi surface are at 300 K, without spin–orbit coupling, averaged over magnetic domains. The plasma frequency is Drude's, unscreened. All electrons are taken to have one mean free path λ, which isn't calculated. Correlations that make electrons heavier are left out.", "These are the figures of the magnetic order that is given, and can change much with that order.", "The remaining notes are on the crystal's structure and ground state.", "A non-collinear magnetic order, of which none was calculated, may be lower.", "r²SCAN can give a metal moments that are too large, or that the real one lacks, and can choose the wrong order."], "structure": {"cell": {"a": 7.869, "c": 3.317}, "sites": [["Hf", "3f", 0.3865, 0, 0], ["Hf", "3g", 0.7383, 0, 0.5], ["Mn", "1a", 0, 0, 0], ["Al", "2d", "1/3", "2/3", 0.5]], "relaxed_in": "r²SCAN", "starting_structure": "a calculated one from the Alexandria database"}, "values": {"plasma_frequency_eV": 2.12, "rms_fermi_velocity_1e5_m_per_s": 1.89, "resistivity_times_mean_free_path_1e-16_ohm_m2": 23.1, "lowest_plasma_frequency_eV": 1.71, "highest_plasma_frequency_eV": 2.75, "resistivity_times_mean_free_path_along_best_axis_1e-16_ohm_m2": 16.5, "resistivity_times_mean_free_path_along_worst_axis_1e-16_ohm_m2": 28.9}, "ground_state": {"method": "r²SCAN", "program": "dft", "energy_above_hull_meV_per_atom": 36, "magnetic_order": "antiferromagnetic"}, "notes_on_the_results": {"notes": ["The plasma frequency is 1.71 eV in the ab plane and 2.75 along c, with a root mean square of 2.12. On their own k-mesh, these sums have 0.95 states per eV and atom at the Fermi level.", "The resistivity times λ is 28.9 × 10⁻¹⁶ Ω m² in the ab plane and 16.5 along c, with a harmonic mean of 23.1."]}, "run_times": {"this_property": ["r²SCAN single point with band energies, 8 runs (18 atoms, 256 k-points, spin-polarised): from 85 s (bands at 48 k-points) to 5.1 min (bands at 320 k-points) on 16 vCPUs (AMD EPYC), summing to 30 min.", "BoltzTraP2, band interpolation and Boltzmann transport, 4 runs (18 atoms, 22 bands): from 5 s (48 irreducible k-points) to 8 s (724 irreducible k-points) on 4 vCPUs (AMD EPYC), summing to 24 s.", "Together these used 8.1 vCPU-hours."]}}